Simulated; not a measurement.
{"formula": "MoO3", "space_group": "P6_3", "property": "spin–orbit splittings at the band edges", "method": {"name": "r²SCAN with spin–orbit coupling", "program": "dft", "known_error": "In our tests on 11 semiconductors with no atom heavier than tellurium, r²SCAN's split-off energies were typically 5% under the measured ones (in Carrier and Wei, arXiv:cond-mat/0403409), while its gaps are usually too narrow, and its spin splittings have had only one test against measurement (Sakano et al., arXiv:1205.3005)."}, "notes": ["The bands, and so the gap, were made self-consistent with spin–orbit coupling, with no atom moved.", "Coordinates of k are in the reciprocal axes of the conventional cell.", "The remaining notes are on the crystal's structure and ground state.", "The gap in r²SCAN is typically 20 to 30% too narrow, by our tests."], "caution": "The crystal's structure or ground state is in some doubt; see the notes after the results.", "structure": {"cell": {"a": 4.937, "c": 4.629}, "sites": [["Mo", "2b", "1/3", "2/3", 0], ["O", "6c", 0.0007, 0.3733, 0.8224]], "relaxed_in": "r²SCAN", "starting_structure": "a calculated one from the Alexandria database"}, "values": {"r²SCAN_gap_without_the_coupling_eV": 2.65, "r²SCAN_gap_with_the_coupling_eV": 2.64, "valence_top_at": "near k = (0, 0, 0.25)", "conduction_bottom_at": "M", "valence_spin_splitting_meV": 12, "conduction_spin_splitting_meV": 0, "conduction_spin_splitting_coefficient_α_eV_Å": 0.07}, "measured": ["Measured on MoO3 (orthorhombic alpha-MoO3, Pnma): band gap 3.2 eV.", "Measured on MoO3 (Pnma): band gap 2.9 eV.", "Measured on MoO3 (α, orthorhombic): band gap 3.0 eV (bulk, approximate value)."], "ground_state": {"method": "r²SCAN", "program": "dft", "energy_above_hull_meV_per_atom": 52, "magnetic_order": "none"}, "notes_on_the_results": {"notes": ["Without the coupling, neither edge is a threefold level that lies clear of the other bands, so no split-off energy is given.", "Spins at the valence edge: the band's two branches lie 12 meV apart, with their spins along [0 0 1]. The edge is a valley away from the k-points at which time reversal makes them meet, so it has no linear coefficient.", "Spins at the conduction edge: the band's two branches lie within 1 meV of each other. Near M they part by 2αk, with a linear coefficient α of 0.07 eV Å along [1 −2 0], under 0.05 along [0 0 1], and next to nothing at right angles to both. The spins mix Rashba's pattern with a radial one. Their component along any one axis makes up at most 74% of their squared length, with each direction of k weighted by its splitting squared. The points that are equivalent to it, or nearly, have other axes, and over them all the share is 40%. Rashba's pattern makes up 19% of the spins' squared length, with the same weights.", "The remaining notes are on the crystal's structure and ground state.", "The crystal lies 52 meV per atom above another structure of this formula, one from the Materials Project in space group P2_1/c.", "Another structure of this formula, a measured one (COD 9014987) in space group Pnma, lies 24 meV per atom below the crystal."]}, "run_times": {"this_property": ["r²SCAN+SOC single point with band energies (8 atoms, 5×5×5 k-mesh, with a search for the band edges over many further k-points): 7 s on 16 vCPUs (AMD EPYC)."]}}